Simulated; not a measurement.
{"formula": "RbAcCuO3", "space_group": "C2/m", "property": "refractive index and optical absorption", "method": {"name": "r²SCAN by independent particles, moved to HSE06's gap, without excitons, local fields, phonons or spin–orbit coupling", "program": "dft", "known_error": "We have no test on magnets, and in our tests on 54 other crystals with direct gaps over 1.2 eV, it missed the refractive index measured below the gap by 3% on average."}, "notes": ["The onsets share the error of HSE06's gap. In our tests on nine magnetic oxides of copper, HSE06's gap was always wider than the measured one, by 1.4 eV on average.", "The remaining notes are on the crystal's structure and ground state.", "r²SCAN binds monovalent Cu in oxides too weakly against divalent Cu and the metal, by about 0.1 eV for each Cu atom in our test against measurement. So it makes Cu₂O unstable against CuO and Cu, though the real one is stable.", "r²SCAN can choose the wrong magnetic order, or give one to a crystal that really has none."], "caution": "Some of these results are doubtful; see the notes after them.", "structure": {"cell": {"a": 13.635, "b": 4.056, "c": 7.791, "beta": 106.28}, "sites": [["Rb", "4i", 0.1377, 0, 0.0632], ["Cu", "4i", 0.4917, 0, 0.7106], ["Ac", "4i", 0.1504, 0, 0.5861], ["O", "4i", 0.0081, 0, 0.3008], ["O", "4i", 0.3435, 0, 0.6304], ["O", "4i", 0.3619, 0, 0.2231]], "relaxed_in": "r²SCAN", "starting_structure": "a calculated one from the Alexandria database"}, "values": {"refractive_index_at_long_wavelengths": 2.1, "electronic_permittivity": 4.47, "refractive_index_at_589_nm": 2.24, "refractive_index_at_589_nm_by_polarisation": {"at 3° from c": 1.86, "nearly perpendicular to the bc plane": 2.02, "along b": 2.84}, "birefringence_at_long_wavelengths": 0.658, "birefringence_at_589_nm": 0.986, "abbe_number": 7.7, "onset_of_direct_absorption_at_1_per_μm_eV": 3.27, "onset_above_band_gap_eV": 0.17, "onset_of_direct_absorption_at_10_per_μm_eV": 3.27, "direct_absorption_at_589_nm_per_μm": 0, "efficiency_of_an_ideal_solar_cell_0.5_μm_thick_by_direct_absorption_percent": 2.3}, "ground_state": {"method": "r²SCAN", "program": "dft", "energy_above_hull_meV_per_atom": 13, "magnetic_order": "antiferromagnetic"}, "notes_on_the_results": {"notes": ["Every transition is moved up by 2.14 eV, which makes the least direct gap 3.27 eV, as in HSE06. The band gap in HSE06 is 3.09 eV, and without phonons nothing is absorbed between the two.", "The transition across r²SCAN's least direct gap is allowed: its Kane energy 2|p|²/m is 1.14 eV, as a mean over polarisations. Several states lie at each end, and the Kane energy is summed over those at one end.", "Some polarisation reaches 1 per μm at 3.27 eV, and at 4.49 eV all of them do, a spread of 1.22 eV. The first polarisation lies along b and the last at 3° from c, 88° apart.", "Up to 10 eV, the mean ε₂, smoothed by 0.1 eV, has peaks of 13 at 3.3 eV, 1.3 at 4.7 eV and 3.8 at 6.3 eV.", "The mean indices, the absorption, its onsets and the efficiency are from n and k averaged over the three principal polarisations, whose permittivities are the eigenvalues of the complex tensor. The electronic permittivity is the mean of those eigenvalues in the static limit, and so needn't be the mean index squared.", "Sunlight (AM1.5G) offers 1.4 mA/cm² above the band gap of 3.09 eV, of which a film 500 nm thick on a mirror, with no reflection at its front, absorbs 0.9 by direct transitions. With only the radiative loss of a perfect absorber with that gap, a film's efficiency would be 2.3%. That is as uncertain as the absorption near the edge.", "The shift exceeds the gap that it corrects, so the strength of the absorption near the edge is uncertain. Where that absorption is strong, the index is uncertain too, even at long wavelengths. In a magnet one shift for all transitions is crude, and those within an ion's own shell, which colour many such crystals, are missing.", "The remaining notes are on the crystal's structure and ground state.", "Without a U, the gap in r²SCAN of a compound with moments on an open d shell can be several times too narrow."]}, "run_times": {"this_property": ["HSE06 single point with band energies (24 atoms, 12 k-points, bands at 3 k-points, spin-polarised): 50 s on 32 vCPUs (Intel Xeon).", "r²SCAN single point with independent-particle optics, 2 runs (24 atoms, 96 k-points, spin-polarised): 76 s (1 k-point for the optics, 81 empty bands) and 1.9 h (131 empty bands, k·p interpolation between the k-points) on 16 vCPUs (Intel Xeon).", "Together these used 31 vCPU-hours."]}}